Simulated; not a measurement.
{"formula": "Mg5In2Ga2", "space_group": "Cmce", "property": "optical response and colour of a metal", "method": {"name": "r²SCAN", "program": "dft", "known_error": "In our tests on 21 metals, its reflectance near 633 nm missed the measured one by 4 percentage points in the median, but by 19 to 28 in copper, TiN and AuAl₂, and in an earlier test by 38 in VN."}, "notes": ["The spectrum is that of independent particles, without local fields or spin–orbit coupling. The free electrons' damping isn't calculated, but taken as 0.1 eV. The transitions between bands are smeared by 0.1 eV, and their lifetimes, which would smooth peaks and dips, are left out.", "A reflectance is a flat surface's at normal incidence, and the colour is that of its mirror reflection in daylight. They and ε are means over polarisations. The film is free-standing and has that mean ε, and the sunlight is AM1.5G. The sphere is far smaller than the wavelength, and a value for a range is a mean over photon energy.", "The lowest plasmon is taken as the first energy at which ε₁ rises through zero with an ε₂ under 2, or under 5 if that zero is sharp. The strongest peak of energy loss can lie far higher. Over 8 eV ε₁ often grazes zero, so the plasmon can be many eV wide, and another zero could have counted. Its energy hasn't been tested against measurement."], "values": {"unscreened_plasma_energy_of_free_electrons_eV": 5.15, "least_unscreened_plasma_energy_over_polarisations_eV": 4.02, "polarisation_of_plasmon_and_onset": "along b", "lowest_plasmon_eV": 11.97, "interband_onset_eV": null, "reflectance_percent": {"450 nm": 78, "550 nm": 79, "633 nm": 79, "650 nm": 79}, "permittivity_at_633_nm": {"ε1": -23, "ε2": 22}, "interband_ε2": {"0.5 eV": 162, "0.75 eV": 98, "1 eV": 56, "1.25 eV": 45, "1.5 eV": 37, "2 eV": 21, "3 eV": 8.0, "5 eV": 2.1}, "plasmonic_quality_−ε1/ε2_at_633_nm": 1.1, "colour_CIELAB": {"L*": 91, "a*": 0, "b*": 0, "C*": 0}, "sunlight_absorbed_by_an_opaque_piece_percent": 20, "daylight_through_a_10_nm_film_percent": 17, "width_of_hyperbolic_range_eV": 0.0, "absorption_of_a_small_sphere_in_water_um2_per_um3": {"400 to 700 nm": 8.6, "700 to 1350 nm": 2.1}, "mean_interband_ε2_from_800_to_2500_nm": 72}, "structure": {"cell": {"a": 16.815, "b": 6.858, "c": 6.836}, "sites": [["Mg", "4a", 0, 0, 0], ["Mg", "16g", 0.1212, 0.1745, 0.3248], ["In", "8d", 0.2297, 0, 0], ["Ga", "8f", 0, 0.1294, 0.6291]], "relaxed_in": "r²SCAN", "starting_structure": "a calculated one from the Alexandria database"}, "ground_state": {"method": "r²SCAN", "program": "dft", "energy_above_hull_meV_per_atom": 54, "magnetic_order": "none"}, "notes_on_the_results": {"notes": ["The free electrons' plasma energy is 5.15 eV (4.0 along a, 5.8 along b and 5.5 along c). The plasmon is given for light polarised along b, where the crystal conducts best. With the transitions between bands, the lowest plasmon lies at 11.97 eV, where that polarisation's ε₁ rises through zero and ε₂, with the free electrons' part, is 0.12.", "For light polarised along b, the ε₂ of the transitions between bands is already over 1 at 0.3 eV, the lowest energy that is looked at, so no onset is given. A clear window, in which it stays under 1 just above the plasmon, is looked for only where the plasmon lies under 5 eV.", "At 633 nm, by axis, ε is −14 + 31i along a, −27 + 16i along b and −28 + 18i along c. Depending on the polarisation, it reflects 70% along a, 83% along b and 83% along c, a contrast of 14 points by the unrounded values.", "The absorption of a small sphere of it in water has no strong, clear peak between 0.5 and 5 eV, but rises to 132 μm² per μm³ by 5 eV. The sphere's plasmon needs ε₁ near −3.5 and a small ε₂."]}, "run_times": {"this_property": ["r²SCAN single point with independent-particle optics (18 atoms, 160 k-points, 80-point k-mesh for the optics, 215 bands, k·p interpolation between the k-points): 40 s on 16 vCPUs (AMD EPYC)."]}}